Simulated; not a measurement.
{"formula": "Sc3Pd2CuIn3", "space_group": "P-62m", "property": "orbital make-up of the electronic states", "method": {"name": "r²SCAN, with Löwdin's projections of the states", "program": "our DFT code", "known_error": "In our tests on 61 crystals, our DFT code and VASP agreed within 0.05 eV on a centre and 1 point on a share nine times in ten, but another choice of orbitals often changes a share by 10 to 60% of itself, and typically moves a centre by 0.1 eV, or by 0.3 for an early metal's d and 0.7 for a metal's p."}, "notes": ["Our DFT code projects the states on free atoms' orbitals, made orthogonal by Löwdin's method, and our own script averages over energy, so counts and shares are approximate.", "A shell's centre is the mean energy of the middle 80% of its filled states, over all its element's atoms, and its marks are the means around their 10% and 90% points. Its count includes its share of the bonds, so a formally empty shell has one too.", "Energies are from the Fermi level, and states are counted down to −12 eV, or −17 for Sc 3d, In 5s and In 5p. A shell may have gaps between its marks, so its centre is a mean and needn't be a level. Weight in a distant band can pull a mark far out, and the centre too.", "Densities of states are of both spins, and are converged to about 5%, except beside narrow peaks and in dips. Those at the Fermi level are averaged over about 0.1 eV, so beside a steep edge they take in its tail.", "The rest of the states lies in shells that aren't named, such as most elements' outer s, or in no orbital, as between the atoms. Most metals' empty p shells aren't projected on, so their neighbours' counts and shares take in part of that weight.", "The d shell of Sc is wide enough to take in part of the neighbours' states, so its weight in the filled states and at the Fermi level can be too high.", "These states are calculated without spin–orbit coupling, which would split In 5p."], "structure": {"cell": {"a": 7.619, "c": 3.382}, "sites": [["Sc", "3f", 0.3988, 0, 0], ["Pd", "2d", "1/3", "2/3", 0.5], ["Cu", "1a", 0, 0, 0], ["In", "3g", 0.7324, 0, 0.5]], "relaxed_in": "r²SCAN", "starting_structure": "a calculated one from the Open Quantum Materials Database"}, "values": {"filled_shells": {"Sc 3d": {"electrons_per_atom": 1.8, "centre_eV": -1.92, "lower_mark_eV": -4.9, "upper_mark_eV": -0.2}, "Pd 4d": {"electrons_per_atom": 9.3, "centre_eV": -3.44, "lower_mark_eV": -4.2, "upper_mark_eV": -2.4}, "Cu 3d": {"electrons_per_atom": 9.7, "centre_eV": -3.44, "lower_mark_eV": -4.1, "upper_mark_eV": -2.7}, "In 5s": {"electrons_per_atom": 1.2, "centre_eV": -5.91, "lower_mark_eV": -8.2, "upper_mark_eV": -1.9}, "In 5p": {"electrons_per_atom": 2.6, "centre_eV": -2.63, "lower_mark_eV": -6.0, "upper_mark_eV": -0.5}}, "states_at_the_fermi_level_per_eV_per_atom": 0.47, "mean_states_per_eV_per_atom_in_ranges_from_the_fermi_level": {"−1.5 to 0 eV": 0.54, "−0.3 to 0 eV": 0.55, "0 to 0.3 eV": 0.39, "0 to 1.5 eV": 0.53}, "shares_at_the_fermi_level_percent": {"Sc 3d": 55, "In 5p": 24, "Pd 4d": 5, "In 5s": 2, "Cu 3d": 1, "the rest": 14}, "states_at_the_fermi_level_per_eV_per_atom_of_its_element": {"Sc 3d": 0.78, "Pd 4d": 0.11, "Cu 3d": 0.052, "In 5s": 0.024, "In 5p": 0.34}}, "ground_state": {"method": "r²SCAN", "program": "our DFT code", "energy_above_hull_meV_per_atom": 0, "magnetic_order": "none"}, "notes_on_the_results": {"notes": ["Within 1.5 eV of the Fermi level the density of states, per eV and atom and averaged over about 0.1 eV, is highest (0.90) at +1.05 eV. Within 1.5 eV of the Fermi level it is lowest (0.24) at +0.40 eV."]}, "run_times": {"this_property": ["Our DFT code, r²SCAN single point with density of states (9 atoms, 396 k-points, 1,900-point k-mesh for the density of states): 35 s on 16 vCPUs (AMD EPYC)."]}}